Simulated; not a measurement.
{"formula": "TiRh4Zn2Sn", "space_group": "P4/mmm", "property": "optical response and colour of a metal", "method": {"name": "r²SCAN", "program": "dft", "known_error": "In our tests on 21 metals, its reflectance near 633 nm missed the measured one by 4 percentage points in the median, but by 19 to 28 in copper, TiN and AuAl₂, and in an earlier test by 38 in VN."}, "notes": ["The spectrum is that of independent particles, without local fields or spin–orbit coupling. The free electrons' damping isn't calculated, but taken as 0.1 eV. The transitions between bands are smeared by 0.1 eV, and their lifetimes, which would smooth peaks and dips, are left out.", "A reflectance is a flat surface's at normal incidence, and the colour is that of its mirror reflection in daylight. They and ε are means over polarisations. The film is free-standing and has that mean ε, and the sunlight is AM1.5G. The sphere is far smaller than the wavelength, and a value for a range is a mean over photon energy.", "The lowest plasmon is taken as the first energy at which ε₁ rises through zero with an ε₂ under 2, or under 5 if that zero is sharp. The strongest peak of energy loss can lie far higher. Over 8 eV ε₁ often grazes zero, so the plasmon can be many eV wide, and another zero could have counted. Its energy hasn't been tested against measurement."], "structure": {"cell": {"a": 4.294, "c": 6.235}, "sites": [["Ti", "1a", 0, 0, 0], ["Rh", "4i", 0, 0.5, 0.2451], ["Zn", "1b", 0, 0, 0.5], ["Zn", "1c", 0.5, 0.5, 0], ["Sn", "1d", 0.5, 0.5, 0.5]], "relaxed_in": "r²SCAN", "starting_structure": "a calculated one from the Open Quantum Materials Database"}, "values": {"unscreened_plasma_energy_of_free_electrons_eV": 3.75, "least_unscreened_plasma_energy_over_polarisations_eV": 3.55, "polarisation_of_plasmon_and_onset": "along c", "lowest_plasmon_eV": 13.48, "interband_onset_eV": null, "reflectance_percent": {"450 nm": 53, "550 nm": 52, "633 nm": 52, "650 nm": 52}, "permittivity_at_633_nm": {"ε1": 13, "ε2": 24}, "interband_ε2": {"0.5 eV": 17, "0.75 eV": 18, "1 eV": 21, "1.25 eV": 21, "1.5 eV": 19, "2 eV": 23, "3 eV": 22, "5 eV": 8.5}, "colour_CIELAB": {"L*": 78, "a*": -1, "b*": -1, "C*": 1}, "sunlight_absorbed_by_an_opaque_piece_percent": 48, "daylight_through_a_10_nm_film_percent": 17, "width_of_hyperbolic_range_eV": 0.0, "absorption_of_a_small_sphere_in_water_um2_per_um3": {"400 to 700 nm": 9.4, "700 to 1350 nm": 4.3}, "mean_interband_ε2_from_800_to_2500_nm": 20}, "ground_state": {"method": "r²SCAN", "program": "dft", "energy_above_hull_meV_per_atom": 3, "magnetic_order": "none"}, "notes_on_the_results": {"notes": ["The free electrons' plasma energy is 3.75 eV (3.5 across c and 4.1 along c). The plasmon is given for light polarised along c, where the crystal conducts best. That polarisation's ε₁ first rises through zero at 0.80 eV, but with an ε₂ of 23 that is too damped to count as a plasmon. The lowest zero that is sharp, or has little loss, is the plasmon at 13.48 eV.", "Up to 8 eV, the mean ε₂ of the transitions between bands has local peaks of 21 at 1.2 eV and 27 at 2.4 eV. For light polarised along c, the ε₂ of the transitions between bands is already over 1 at 0.3 eV, the lowest energy that is looked at, so no onset is given. A clear window, in which it stays under 1 just above the plasmon, is looked for only where the plasmon lies under 5 eV.", "At 633 nm, depending on the polarisation, it reflects 53% across c and 51% along c, a contrast of 2 points.", "The absorption of a small sphere of it in water has no strong, clear peak between 0.5 and 5 eV, but rises to 59 μm² per μm³ by 5 eV. The sphere's plasmon needs ε₁ near −3.5 and a small ε₂.", "From 7.21 eV to 7.54 eV, ε₁ is negative for one polarisation and positive for another, and that is the widest of several such stretches. But to count as hyperbolic it has to be larger in size than ε₂ in both, and no such range is 0.05 eV wide. Within that stretch it comes nearest at 7.47 eV, where ε is −0.25 + 4.8i across c and 0.22 + 5.0i along c."]}, "run_times": {"this_property": ["r²SCAN single point with independent-particle optics (8 atoms, 490 k-points, 245-point k-mesh for the optics, 122 bands, k·p interpolation between the k-points): 65 s on 4 vCPUs (AMD EPYC)."]}}